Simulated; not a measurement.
{"formula": "NiPt8", "space_group": "I4/mmm", "property": "orbital make-up of the electronic states", "method": {"name": "r²SCAN, with Löwdin's projections of the states", "program": "our DFT code", "known_error": "In our tests on 61 crystals, our DFT code and VASP agreed within 0.05 eV on a centre and 1 point on a share nine times in ten, but another choice of orbitals often changes a share by 10 to 60% of itself, and typically moves a centre by 0.1 eV, or by 0.3 for an early metal's d and 0.7 for a metal's p."}, "notes": ["Our DFT code projects the states on free atoms' orbitals, made orthogonal by Löwdin's method, and our own script averages over energy, so counts and shares are approximate.", "A shell's centre is the mean energy of the middle 80% of its filled states, over all its element's atoms, and its marks are the means around their 10% and 90% points. Its count includes its share of the bonds, so a formally empty shell has one too.", "Energies are from the Fermi level, and states are counted down to −12 eV. A shell may have gaps between its marks, so its centre is a mean and needn't be a level. Weight in a distant band can pull a mark far out, and the centre too.", "Densities of states are of both spins, and are converged to about 5%, except beside narrow peaks and in dips. Those at the Fermi level are averaged over about 0.1 eV, so beside a steep edge they take in its tail.", "The rest of the states lies in shells that aren't named, such as most elements' outer s, or in no orbital, as between the atoms. Most metals' empty p shells aren't projected on, so their neighbours' counts and shares take in part of that weight.", "These states are calculated without spin–orbit coupling, which would split Pt 5d.", "The remaining notes are on the crystal's structure and ground state.", "Another structure of this formula, one from OQMD in space group I4/mmm too but with its atoms arranged differently, lies 29 meV per atom below the crystal.", "r²SCAN can give a metal moments that are too large, or that the real one lacks, and can choose the wrong order."], "caution": "The crystal's structure or ground state is in some doubt; see the notes after the results.", "structure": {"cell": {"a": 10.021, "c": 2.707}, "sites": [["Ni", "2a", 0, 0, 0], ["Pt", "8h", 0.3407, 0.3407, 0], ["Pt", "8i", 0.3313, 0, 0]], "relaxed_in": "r²SCAN", "starting_structure": "a calculated one from the Alexandria database"}, "values": {"filled_shells": {"Ni 3d": {"electrons_per_atom": 8.6, "centre_eV": -2.33, "lower_mark_eV": -4.5, "upper_mark_eV": -0.8}, "Pt 5d": {"electrons_per_atom": 8.9, "centre_eV": -3.34, "lower_mark_eV": -6.0, "upper_mark_eV": -0.8}}, "states_at_the_fermi_level_per_eV_per_atom": 0.88, "mean_states_per_eV_per_atom_in_ranges_from_the_fermi_level": {"−1.5 to 0 eV": 1.49, "−0.3 to 0 eV": 0.94, "0 to 0.3 eV": 0.81, "0 to 1.5 eV": 0.58}, "shares_at_the_fermi_level_percent": {"Pt 5d": 83, "Ni 3d": 8, "the rest": 9}, "states_at_the_fermi_level_per_eV_per_atom_of_its_element": {"Ni 3d": 0.64, "Pt 5d": 0.82}}, "ground_state": {"method": "r²SCAN", "program": "our DFT code", "energy_above_hull_meV_per_atom": 30, "magnetic_order": "antiferromagnetic"}, "notes_on_the_results": {"notes": ["Within 1.5 eV of the Fermi level the density of states, per eV and atom and averaged over about 0.1 eV, is highest (2.31) at −1.20 eV. It stays above half of that from −2.68 to −0.58 eV, which reaches beyond those 1.5 eV. Within 1.5 eV of the Fermi level it is lowest (0.27) at +1.45 eV.", "The remaining notes are on the crystal's structure and ground state.", "In its magnetic order, a distortion shifts atoms by up to 0.02 Å, which is averaged out in the structure that is given."]}, "run_times": {"this_property": ["Our DFT code, r²SCAN single point with density of states (18 atoms, 507 k-points, 3,125-point k-mesh for the density of states, spin-polarised): 3.1 min on 16 vCPUs (AMD EPYC)."]}}